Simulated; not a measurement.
{"formula": "Zr2MoIr", "space_group": "P4/mmm", "property": "relaxed structure and formation energy", "method": {"name": "r²SCAN", "program": "dft", "known_error": "On alloys and other crystals with few anions or none in our tests, it missed measured formation enthalpies by 0.05 eV per atom and volumes by 1.5% on average. Its competing phases and elements may have used any of our builds. Put on one zero, their energies agreed within 0.13 meV per atom in nine of ten, but about one magnetic run in fifty ended in another state."}, "notes": ["A learned potential took the relaxation's first steps, and DFT finished it. No distortion of lower symmetry was looked for, except any that an order of spins or orbitals brings, so the crystal may be unstable against one.", "The values with spin–orbit coupling rest on a further run, with no atom moved. All the others leave it out.", "The hull is built from a list of measured and predicted phases of these elements, in the same method. Most of those were relaxed by a learned potential and then loosely by DFT, which in a few left the potential's cell as it was.", "In our tests the cohesive energies of 22 transition metals missed by 0.4 eV per atom on average, and a compound carries its elements' errors in proportion.", "The states at the Fermi level are averaged over about 0.1 eV.", "The formation energy is relative to ω-Zr (lower in r²SCAN than its usual form), bcc Mo and fcc Ir."], "structure": {"cell": {"a": 4.663, "c": 3.309}, "sites": [["Zr", "2e", 0, 0.5, 0.5], ["Mo", "1a", 0, 0, 0], ["Ir", "1c", 0.5, 0.5, 0]], "relaxed_in": "r²SCAN", "before_relaxation": {"source": "a calculated one from the Alexandria database", "space_group": "P4/mmm", "cell": {"a": 4.663, "c": 3.353}, "sites": [["Zr", "2e", 0, 0.5, 0.5], ["Mo", "1a", 0, 0, 0], ["Ir", "1c", 0.5, 0.5, 0]]}}, "values": {"formation_energy_eV_per_atom": -0.538, "energy_above_hull_meV_per_atom": 45, "cohesive_energy_eV_per_atom": 6.57, "band_gap_eV": 0.0, "states_at_fermi_level_per_eV_per_atom": 0.69, "unenhanced_sommerfeld_coefficient_mJ_per_K2_per_mol_of_atoms": 1.62, "density_g_per_cm3": 10.86, "volume_Å3_per_atom": 17.98, "magnetic_order": "none", "formation_energy_with_spin_orbit_eV_per_atom": -0.536, "band_gap_with_spin_orbit_eV": 0.0, "states_at_fermi_level_with_spin_orbit_per_eV_per_atom": 0.68, "dimensions_of_bonding": 3, "is_polar": false, "nearest_neighbours_Å": {"Zr–Ir": 2.86, "Zr–Mo": 2.86}, "neighbours": {"Zr": "4 Mo at 2.86 Å, 4 Ir at 2.86 Å and 6 Zr (4 at 3.30 and 2 at 3.31 Å)", "Mo": "8 Zr at 2.86 Å, 4 Ir at 3.30 Å and 2 Mo at 3.31 Å", "Ir": "8 Zr at 2.86 Å, 4 Mo at 3.30 Å and 2 Ir at 3.31 Å"}, "lowest_mixture_of_other_formulas": [{"formula": "Zr5Ir3", "space_group": "P6_122", "share_of_atoms": 0.5, "formation_energy_eV_per_atom": -0.825, "structure_is_from": "the Materials Project"}, {"formula": "ZrMo2", "space_group": "Fd-3m", "share_of_atoms": 0.375, "formation_energy_eV_per_atom": -0.13, "structure_is_from": "the Materials Project"}, {"formula": "ZrIr", "space_group": "Cmcm", "share_of_atoms": 0.125, "formation_energy_eV_per_atom": -0.972, "structure_is_from": "the Materials Project"}], "energy_above_that_mixture_meV_per_atom": 45}, "notes_on_the_results": {"notes": ["Another structure of this formula, one built by analogy with a form of Hf₂MoIr, in space group Fm-3m, lies 13 meV per atom below the crystal. That structure has a formation energy of −0.551 eV per atom and 17.9 Å³ per atom, and is listed with 4 atoms in its primitive cell. On its own mesh of k-points, that structure's gap is zero in r²SCAN.", "No lower state came from starting with parallel or opposed spins."]}, "run_times": {"relaxation_and_ground_state": ["The learned potential PET-MAD, first guess at the structure, which DFT may not use (4 atoms): 9 s on 4 vCPUs (Intel Xeon).", "r²SCAN single point, 15 runs: from 4 s (4 atoms, 432 k-points, light settings) to 18 s (8 atoms, 216 k-points, spin-polarised, light settings) on 4 vCPUs, summing to 2.5 min.", "r²SCAN relaxation (4 atoms, 504 k-points, 5 steps): 8 s on 4 vCPUs (AMD EPYC).", "r²SCAN relaxation (4 atoms, 2,744 k-points, 5 steps): 13 s on 16 vCPUs (Intel Xeon).", "r²SCAN single point with band energies (4 atoms, 588 k-points, bands at 284 k-points): 9 s on 4 vCPUs (AMD EPYC).", "r²SCAN single point with density of states (4 atoms, 2,000 k-points): 20 s on 4 vCPUs (Intel Xeon).", "r²SCAN+SOC single point with density of states (4 atoms, 2,000 k-points): 20 s on 16 vCPUs (Intel Xeon).", "Together these used 22 vCPU-minutes."]}}